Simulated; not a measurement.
{"formula": "Sr2PbBiP", "space_group": "P2_1/m", "property": "refractive index and optical absorption", "method": {"name": "r²SCAN with spin–orbit coupling, by independent particles, with the shift that would give HSE06's gap without the coupling, and without excitons, local fields or phonons", "program": "dft", "known_error": "In our tests it missed 15 measured gaps of compounds of Tl, Pb or Bi by 0.4 eV on average, mostly too low, and eight refractive indices were 4% too high."}, "notes": ["Each transition is smeared by 0.1 eV, which limits how well an onset is placed.", "The remaining notes are on the crystal's structure and ground state.", "The ground state's two gaps alone don't show whether spin–orbit coupling has inverted the bands.", "Without spin–orbit coupling, the gap in r²SCAN+rVV10 of a compound of Pb, Bi or Po can be far wider than the real one, as it is in PbTe and Bi₂Te₃.", "With spin–orbit coupling a gap in r²SCAN+rVV10 is usually too narrow, unless the bands are inverted, so it needn't be nearer the real one than the gap without."], "caution": "Some of these results are doubtful; see the notes after them.", "structure": {"cell": {"a": 8.767, "b": 4.478, "c": 9.223, "beta": 102.63}, "sites": [["Sr", "2e", 0.1441, 0.25, 0.3985], ["Sr", "2e", 0.292, 0.25, 0.8742], ["Pb", "2e", 0.5049, 0.25, 0.3644], ["Bi", "2e", 0.6883, 0.25, 0.8401], ["P", "2e", 0.8028, 0.25, 0.3565]], "relaxed_in": "r²SCAN+rVV10", "starting_structure": "a calculated one from the Alexandria database"}, "values": {"refractive_index_at_long_wavelengths": 4.45, "electronic_permittivity": 19.8, "refractive_index_at_589_nm": 2.88, "refractive_index_at_589_nm_by_polarisation": {"along b": 1.74, "at 23° from c": 3.21, "at 10° from a": 3.86}, "birefringence_at_long_wavelengths": 2.548, "birefringence_at_589_nm": 2.127, "abbe_number": null, "onset_of_direct_absorption_at_1_per_μm_eV": 0.45, "onset_above_band_gap_eV": 0.17, "onset_of_direct_absorption_at_10_per_μm_eV": 0.86, "direct_absorption_at_589_nm_per_μm": 37, "efficiency_of_an_ideal_solar_cell_0.5_μm_thick_by_direct_absorption_percent": 4.0}, "ground_state": {"method": "r²SCAN+rVV10", "program": "dft", "energy_above_hull_meV_per_atom": 42, "magnetic_order": "none"}, "notes_on_the_results": {"notes": ["Every transition is moved up by 0.11 eV, which without the coupling would make the least direct gap 0.84 eV, as in HSE06. The coupling narrows r²SCAN's least direct gap by 0.39 eV, to 0.34 eV, which the shift makes 0.45 eV. It narrows r²SCAN's band gap by 0.13 eV, and the same change turns the 0.41 eV in HSE06 into 0.28 eV.", "Some polarisation reaches 1 per μm at 0.45 eV, and at 0.89 eV all of them do, a spread of 0.44 eV. The first polarisation lies along b and the last at 27° from a, 90° apart.", "Up to 7 eV, the mean ε₂, smoothed by 0.1 eV, has peaks of 9.3 at 0.6 eV, 14 at 1.0 eV, 15 at 1.7 eV and 11 at 3.3 eV.", "Light of 589 nm lies above the direct gap, so the index there is the real part of a complex one, which we haven't tested and which can change fast with the wavelength. The mean index rises by 0.0419 from 656 to 486 nm, for an Abbe number of 44.8, which doesn't count, since the crystal absorbs at or near those wavelengths.", "Sunlight (AM1.5G) offers 69.0 mA/cm² above the band gap of 0.28 eV, of which a film 500 nm thick on a mirror, with no reflection at its front, absorbs 66.7 by direct transitions. With only the radiative loss of a perfect absorber with that gap, a film's efficiency would be 4.0%.", "Without the coupling, by the same functional and shift, absorption would reach 1 per μm at 0.84 eV, which is 0.43 eV above its band gap of 0.41 eV; the spread between polarisations would be 0.67 eV; at 589 nm the absorption would be 37 per μm and the index 3.35; a film's efficiency would be 7.7%.", "The onsets share the error of HSE06's gap. In our tests on 27 semiconductors to which it gave under 1 eV, HSE06 missed the measured gap by 0.2 eV on average."]}, "run_times": {"this_property": ["r²SCAN single point, 2 runs (10 atoms): 14 s (30 k-points) and 29 s (120 k-points) on 4 vCPUs (Intel Xeon).", "r²SCAN single point with band energies, 2 runs (10 atoms, 72 k-points): 8 s (bands at 48 k-points) and 13 s (bands at 137 k-points) on 16 vCPUs (Intel Xeon).", "r²SCAN single point with band energies, 2 runs (10 atoms, 72 k-points, bands at 35 k-points): 34 to 39 s each on 4 vCPUs (Intel Xeon).", "HSE06 single point with band energies, 3 runs (10 atoms, 48 k-points): from 14 s (bands at 9 k-points) to 45 s (bands at 10 k-points) on 16 vCPUs, summing to 96 s.", "r²SCAN+SOC single point with band energies (10 atoms, 48 k-points, with a search for the band edges over many further k-points): 17 s on 16 vCPUs (Intel Xeon).", "r²SCAN+SOC ground state and band symmetries (10 atoms, 96 k-points): 3.0 min on 16 vCPUs (Intel Xeon).", "r²SCAN+SOC single point with independent-particle optics (10 atoms, 96 k-points, 768-point k-mesh for the optics, 270 bands): 13 min on 16 vCPUs (Intel Xeon).", "r²SCAN single point with independent-particle optics (10 atoms, 96 k-points, 768-point k-mesh for the optics, 135 bands): 68 s on 16 vCPUs (Intel Xeon).", "r²SCAN single point with independent-particle optics (10 atoms, 100 k-points, 50-point k-mesh for the optics, 135 bands, k·p interpolation between the k-points): 2.5 min on 4 vCPUs (Intel Xeon).", "Together these used 5.6 vCPU-hours."]}}